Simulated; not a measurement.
{"formula": "InNb4Te8", "space_group": "Imm2", "property": "band gap", "method": {"name": "HSE06, without phonons or spin–orbit coupling", "program": "dft", "known_error": "In our one test on a magnet of a 4d or 5d metal HSE06's gap was about 2 eV wider than the measured one, and in 44 magnetic insulators of 3d metals it missed by 0.7 eV on average."}, "notes": ["The least direct gap is taken within one spin.", "Spin–orbit coupling, which is left out, may narrow this gap.", "In our tests on 257 tellurides, it took 0.2 eV off the gap in the median, and up to 0.6.", "HSE06's band edges were sought on its k-mesh, at points where the ground state's bands lie at or near their edges, and where its own levels pointed to a narrower gap. So a place that symmetry doesn't fix is usually taken from those bands, and is only rough.", "An atomic sphere holds only a third to three quarters of a 4d or 5d ion's spin.", "Coordinates of k are in the reciprocal axes of the conventional cell.", "The remaining notes are on the crystal's structure and ground state.", "r²SCAN+rVV10 can choose the wrong magnetic order, or give one to a crystal that really has none."], "caution": "Some of these results are doubtful; see the notes after them.", "structure": {"cell": {"a": 7.908, "b": 8.123, "c": 11.311}, "sites": [["In", "2a", 0, 0, 0], ["Nb", "4c", 0.1903, 0, 0.4118], ["Nb", "4d", 0, 0.2103, 0.6073], ["Te", "4c", 0.2638, 0, 0.6485], ["Te", "4c", 0.2754, 0, 0.1502], ["Te", "4d", 0, 0.2753, 0.3727], ["Te", "4d", 0, 0.2856, 0.8697]], "relaxed_in": "r²SCAN+rVV10", "starting_structure": "a guess, made by putting other elements into another crystal's structure, and relaxing or resizing it with learned potentials"}, "values": {"band_gap_eV": 0.62, "gap_type": "indirect, but nearly direct", "valence_top_at": "near k = (0, 0, 0.67)", "conduction_bottom_at": "zone-boundary point k = (0, 0, 1)", "least_direct_gap_eV": 0.64, "least_direct_gap_at": "zone-boundary point k = (0, 0, 1)", "band_gap_with_spin_orbit_eV": null, "sizes_of_the_largest_moments_within_atomic_spheres_μB": {"Nb": 0.43}}, "ground_state": {"method": "r²SCAN+rVV10", "program": "dft", "energy_above_hull_meV_per_atom": 0, "band_gap_eV": 0.18, "band_gap_with_spin_orbit_eV": 0.17, "magnetic_order": "ferromagnetic"}, "notes_on_the_results": {"notes": ["At their nearest, the two edges' k-points lie 0.19 Å⁻¹ apart.", "Both edges belong to the majority spin.", "HSE06 can hold up moments and open a false gap in a compound of a 4d or 5d metal that is really a metal, as many ruthenates and molybdates are.", "HSE06 with spin–orbit coupling isn't set up here for magnets. The change that the coupling makes in r²SCAN+rVV10 would leave a gap of 0.61 eV, but what it does to this partly filled shell there needn't hold in HSE06.", "The remaining notes are on the crystal's structure and ground state.", "The crystal's relaxation began in space group F-43m with 13 atoms in the primitive cell, and didn't keep that symmetry.", "Calculated moments can open a gap as narrow as this crystal's in one that is really a metal, as r²SCAN's do in TaSe₂, though a real gap may also be wider."]}, "run_times": {"this_property": ["HSE06 single point with band energies, 3 runs (13 atoms, 3×3×3 k-mesh, spin-polarised): from 1.8 min (bands at 4 k-points) to 2.1 min (bands at 7 k-points) on 16 vCPUs (AMD EPYC), summing to 6.0 min.", "PBEsol+U single point, 4 runs (13 atoms, 2×2×2 k-mesh, spin-polarised): 11 to 15 s each on 4 vCPUs (AMD EPYC), summing to 53 s.", "PBEsol+U search for the lowest filling of the orbitals (13 atoms, 2×2×2 k-mesh, spin-polarised, light settings): 5.8 min on 4 vCPUs (AMD EPYC).", "PBEsol+U single point, 7 runs (13 atoms, 2×2×2 k-mesh, spin-polarised): 27 s to 2.1 min each on 4 vCPUs (AMD EPYC), summing to 8.0 min.", "Together these used 2.6 vCPU-hours."]}}